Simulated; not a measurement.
{"property": "adsorption energy", "adsorbate": "SF4", "adsorbate_name": "sulfur tetrafluoride", "adsorbate_formula": "F4S", "surface": "bare cubic TaN(100), distorted", "series": ["Adsorption of fluorinating gases on bare cubic TaN(100), distorted, changing the gas", "Adsorption of compounds of S on bare cubic TaN(100), distorted, changing the ligands", "Adsorption of the compounds MF4 on bare cubic TaN(100), distorted, changing the central atom M"], "definition": "The energy of the slab with one adsorbate, less those of the relaxed clean slab and the free adsorbate, so that a negative one means binding. It has no zero-point, thermal or spin–orbit term.", "method": "Plane-wave PAW DFT, with a dipole correction and Gaussian smearing of 0.2 eV, extrapolated to none. r²SCAN+rVV10 relaxed the slabs at a cutoff of 570 eV with a Γ-centred 3×3 mesh. rev-vdW-DF2 and vdW-DF2 each relaxed the lowest structure and its references again, with no search of its own (so a looser form may be lower in it) and with the slab scaled to its own lattice, at 510 eV (570 for vdW-DF2). The free adsorbate is in a box, at Γ with 0.01 eV of smearing. The DFT code's cutoffs are the middle of a smooth edge, and its single points have its search for lower electronic states. The slab's runs have no spin.", "slab": "The slab was cut from the bulk crystal, with 3 atomic layers. The lowest is held at the bulk's places. The best arrangements from annealing with the learned potential PET-MAD-S were at most 0.01 eV lower in DFT. Its cell has 48 Ta and 48 N, and one adsorbate on one side, which is 0.65 per nm².", "search": "The learned potential PET-MAD with D3 and another learned potential proposed poses from 208 starts and 48 further moves. DFT took a few steps in 13 trials, and went on to relax 7. The search was for the whole molecule, and didn't look for its reactions, whose products may lie much lower. Starts were put in contact, so a barrier may lie between the gas and a structure here.", "known_errors": "Against 5 measured energies of small molecules on RuO₂, IrO₂ and TiN, r²SCAN+rVV10 failed our check. It missed them by 0.47 eV on average (41% of their mean), mostly binding too strongly. The other methods' errors in the energies were 31% in rev-vdW-DF2, 17% in vdW-DF2 and 36% in RPBE. None of those adsorbates split or took the slab's atoms. Against the RPA on its own structures, on Cu, Ru, Mo and TiN, r²SCAN+rVV10 bound molecules more strongly by 0.42 eV on average (44%, in 38 cases), and atoms and radicals by 0.45 eV (12%, in 17). rev-vdW-DF2 did so by 21% and 13%. In 70 random cases, two searches that were at least as thorough as this one differed by over 0.05 eV in five (by up to 1.2 eV, or about 50%), and in a sixth only one of them found a minimum with the molecule whole. So a lower structure is missed in a few per cent or more. In 25 cases, 1.3 to 2 times the area moved the energy by 0.02 eV on average (1%), and 0.19 at most. On ten metallic faces two more held layers moved CO's and O's energies by 0.06 eV on average (2%), and by 0.13 at most. ", "notes": ["Real cubic TaN has vacancies. This perfect, thin slab distorts, which lifts one top N in four and lowers the energy by about 0.17 eV for each top Ta. That pattern is this cell's, not a measured one, and an adsorbate can change it.", "The energies here count from a higher, metastable form."], "outcome": "No start stayed whole when DFT relaxed it, even one that began with no bond to the surface, so there is no value for the whole adsorbate. The rest is for the lowest product of those starts or of the same at other sites, which needn't be the lowest that there is.", "energy_of_that_product_eV": {"r²SCAN+rVV10": -13.49, "rev-vdW-DF2": -12.38, "vdW-DF2": -13.63}, "agreement": "The 3 functionals agree on the sign. They span 1.25 eV, or 9% of r²SCAN+rVV10's value.", "in_r²SCAN+rVV10": {"geometry": {"about": "A bond here is a distance within 0.4 Å of the sum of two covalent radii, or 0.3 Å with H.", "binding": "It is split into S (bonded to the surface's Ta) and 4 × F (bonded to the surface's Ta). Within the adsorbate 4 S–F bonds opened.", "bonds_to_the_surface": {"adsorbate S (which had bonds to 4 F) to surface Ta (which had 5 N among its neighbours)": {"ang": [2.15], "bond_index_ICOBI": [2.1]}, "adsorbate F (which had bonds to 1 S) to surface Ta (which had 5 N among its neighbours)": {"ang": [1.89, 1.89, 1.89, 1.9], "bond_index_ICOBI": [0.79, 0.78, 0.77, 0.75]}}, "height_of_its_lowest_F_over_the_outermost_N_ang": 1.71, "largest_move_in_the_slab_but_for_H_ang": {"Ta": 0.64}, "shortest_distance_to_its_periodic_images_ang": 6.24}, "rVV10's_term_within_the_whole_eV": -0.29, "bader_charges_e": {"net_on_the_adsorbate's_atoms": -3.42, "at_its_closest_bonds_before_and_after": {"adsorbate S (which had bonds to 4 F)": [2.69, -0.69], "adsorbate F (which had bonds to 1 S)": [-0.66, -0.67], "surface Ta (which had 5 N among its neighbours)": [1.81, 2.26]}}, "dipole_of_the_free_adsorbate_debye": 0.59, "work_function_clean_and_covered_eV": [3.35, 4.71], "d_band_centre_of_the_clean_site_from_the_fermi_level_eV": {"Ta": 0.54}, "other_relaxed_structures": [{"binding": "It is split into S (bonded to the surface's Ta) and 4 × F (bonded to the surface's Ta). Within the adsorbate 4 S–F bonds opened. Within the slab 1 Ta–N bond opened.", "energy_from_the_same_zero_eV": -13.46}], "structure": {"about": "In Å, from the slab's nearest atom, with z along the outward normal.", "cell_ang": [[12.409, 0.0, 0.0], [0.0, 12.409, 0.0], [0.0, 0.0, 26.0]], "adsorbate": ["S -3.27 -0.05 2.60", "F 0.12 -2.98 1.90", "F -3.13 3.20 1.91", "F -6.05 -2.97 1.93", "F 0.16 0.07 1.88"], "nearest_atoms_of_the_slab": ["Ta 0.00 0.00 0.00", "Ta -0.01 -3.02 0.02", "Ta -2.98 3.18 0.03", "Ta -6.23 -2.97 0.04", "Ta -3.11 0.03 0.46", "N -1.50 4.76 0.27", "N -1.45 -4.65 0.23", "N -7.80 -1.45 0.29", "N -4.62 4.73 -0.01", "N 1.63 1.64 -0.05", "N 1.64 -1.50 -0.06", "N -4.58 -1.47 -0.08", "N -7.68 -4.64 0.15", "N -1.52 1.57 0.00", "N -4.57 -4.61 -0.03", "N -1.58 -1.45 0.03", "N -4.58 1.58 -0.09", "N 1.65 -4.61 -0.04", "Ta -6.25 -0.04 -0.17", "Ta 3.22 0.09 -0.19", "Ta -2.94 -3.13 -0.20", "Ta -2.97 6.30 -0.16", "Ta -9.13 -3.05 -0.18", "Ta -0.01 3.24 -0.18", "Ta -6.28 3.27 -0.13", "Ta 0.01 -6.21 -0.15", "Ta -6.27 -6.26 -0.13"]}}, "as_the_other_functionals_relaxed_it": {"rev-vdW-DF2": {"lattice_longer_by_percent": 0.4, "bond_from_its_S_to_Ta_ang": 2.16}, "vdW-DF2": {"lattice_longer_by_percent": 2.9, "binding": "It is split into S (bonded to the surface's Ta) and 4 × F (bonded to the surface's Ta). Within the adsorbate 4 S–F bonds opened. Within the slab 1 Ta–N bond opened.", "bond_from_its_S_to_Ta_ang": 2.18}}, "orbital_levels_from_the_vacuum_eV": {"about": "An empty level within 1.2 eV of the vacuum is left out.", "r²SCAN+rVV10": {"free_adsorbate": {"highest_filled": -8.72, "lowest_empty": -3.04}}}, "runs_below": "They are those on the slab with its adsorbate, and any that ran out of memory. The references' had like inputs, and are left out with their warnings. The first steps were stopped after six on purpose, which the DFT code can call a failure.", "run_times": ["run in the DFT code that needed more memory, 18 runs: 126 to 613 s each on 8 vCPUs (AMD EPYC, Intel Xeon).", "relaxations with a learned potential, and not DFT (101 atoms): 28 s on one shared H100.", "search for poses with the learned potential PET-MAD-S 1.6.0 and D3 (101 atoms): 526 s on 16 vCPUs (Intel Xeon).", "r²SCAN+rVV10 first steps from several poses in the DFT code, 5 runs (101 atoms): 548 to 4,141 s each on 16 vCPUs (Intel Xeon).", "r²SCAN+rVV10 relaxation, 7 runs (101 atoms): 487 to 4,251 s each on 16 vCPUs (AMD EPYC, Intel Xeon).", "r²SCAN+rVV10 single point, 2 runs (101 atoms): 486 to 2,156 s each on 16 vCPUs (Intel Xeon).", "rev-vdW-DF2 relaxation (101 atoms): 1,043 s on 16 vCPUs (Intel Xeon).", "rev-vdW-DF2 single point (101 atoms): 278 s on 16 vCPUs (Intel Xeon).", "vdW-DF2 relaxation (101 atoms): 863 s on 16 vCPUs (AMD EPYC).", "vdW-DF2 single point (101 atoms): 419 s on 16 vCPUs (Intel Xeon)."]}